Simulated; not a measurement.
{"material": "amorphous Ta₄₈Hf₄₀Si₁₂ oxide", "nominal_atomic_percent": {"Hf": 12.35, "O": 69.14, "Si": 3.7, "Ta": 14.81}, "how_its_cells_were_made": "The learned potential PET-MAD-S 1.6 cooled 6 melts of about 99 atoms (starting temperature 4300 to 4500 K) at 94 to 99 K/ps, with its pressure corrected to DFT's, to 45% of their starting temperature, and then to 300 K in a few ps. VASP, in r²SCAN+rVV10 without spin, then relaxed each glass's atoms and volume at 0 K. Springs kept the hot anions from pairing. So fast a quench leaves more disorder than a real glass has, and the composition may really crystallise or unmix.", "cell": "Number 2 of 6. One cell's values scatter about the glass's.", "atoms_in_the_cell": {"Hf": 13, "O": 72, "Si": 3, "Ta": 16}, "structure": {"method": "A learned potential's quench, last relaxed in r²SCAN+rVV10 by our DFT code.", "cubic_cell_side_angstrom": 11.096, "positions_angstrom": {"Hf": [[3.63, 1.25, 2.26], [2.76, 1.83, 7.95], [5.61, 2.61, 4.96], [4.0, 9.38, 9.17], [2.8, 8.23, 6.19], [6.18, 7.14, 7.05], [1.25, 0.65, 10.59], [10.85, 0.48, 7.49], [3.92, 5.79, 4.17], [8.47, 5.61, 4.2], [6.16, 10.58, 1.21], [3.78, 4.69, 7.3], [0.01, 3.97, 6.72]], "O": [[9.03, 5.2, 10.51], [4.28, 3.08, 8.46], [4.2, 1.58, 6.15], [7.89, 6.14, 8.02], [4.68, 8.91, 7.17], [3.59, 3.12, 1.26], [1.08, 4.89, 5.15], [8.55, 7.83, 10.21], [3.36, 9.94, 5.2], [5.68, 9.76, 10.36], [7.01, 8.47, 5.68], [10.14, 2.29, 7.03], [0.98, 7.35, 6.16], [5.19, 5.19, 2.78], [2.26, 5.35, 0.34], [8.79, 0.11, 7.63], [6.3, 10.87, 5.45], [1.45, 1.11, 6.25], [6.53, 8.5, 1.11], [0.26, 9.96, 6.38], [1.74, 9.04, 2.52], [4.15, 7.25, 1.3], [9.7, 7.95, 7.68], [10.65, 5.15, 8.21], [7.61, 7.31, 3.18], [7.22, 3.82, 4.76], [9.0, 2.77, 1.0], [2.46, 4.92, 2.95], [0.93, 1.58, 8.79], [7.05, 8.65, 8.26], [2.74, 7.47, 4.16], [9.8, 9.49, 2.76], [4.27, 4.13, 5.29], [6.82, 2.43, 6.7], [2.78, 8.02, 10.41], [0.11, 10.38, 9.18], [7.66, 5.13, 2.28], [6.31, 0.07, 7.81], [2.5, 1.91, 3.85], [2.04, 3.61, 7.21], [6.38, 3.39, 0.36], [10.14, 4.96, 3.2], [9.53, 7.42, 4.68], [5.27, 1.61, 3.36], [5.78, 5.03, 7.48], [2.55, 10.37, 10.17], [2.22, 8.74, 8.09], [2.9, 5.88, 8.65], [2.94, 1.89, 10.13], [0.07, 2.53, 4.51], [5.1, 7.33, 9.35], [8.07, 3.52, 8.45], [4.93, 1.07, 0.65], [4.08, 6.58, 6.22], [6.18, 1.79, 9.57], [8.98, 9.88, 5.45], [3.7, 11.09, 8.05], [8.98, 1.41, 9.82], [0.05, 7.25, 9.77], [4.57, 4.63, 10.42], [0.57, 0.09, 3.84], [9.29, 4.76, 5.96], [0.49, 9.43, 0.4], [10.54, 0.64, 0.77], [4.28, 10.22, 2.29], [7.07, 10.1, 3.03], [1.86, 0.5, 1.48], [5.08, 7.61, 3.56], [7.86, 0.34, 0.81], [0.99, 3.44, 1.7], [7.04, 6.04, 5.61], [6.59, 6.23, 0.2]], "Si": [[2.39, 4.2, 1.45], [9.08, 1.26, 0.34], [1.23, 1.32, 4.65]], "Ta": [[4.73, 2.69, 10.47], [0.35, 10.3, 2.13], [7.48, 9.96, 6.87], [0.59, 4.08, 3.54], [8.28, 9.03, 3.86], [6.15, 6.65, 2.06], [1.05, 8.8, 9.77], [6.74, 8.0, 10.32], [7.61, 1.65, 8.42], [7.93, 4.27, 0.64], [3.57, 6.22, 10.33], [4.63, 10.84, 6.31], [3.55, 8.49, 2.65], [9.52, 6.38, 9.07], [10.52, 8.31, 6.1], [7.51, 4.35, 6.78]]}}, "density": {"method": "The volume that VASP's r²SCAN+rVV10 gave after the learned potential's quench.", "known_error": "It was 4% from the measured density (root mean square) in 45 oxide glasses and dense films.", "g_per_cm3": 7.84}, "thermal_conductivity": {"method": "Calculated by the harmonic theory of Allen and Feldman, in r²SCAN+rVV10 without spin, by our plane-wave PAW DFT code. That relaxed the cell's atoms again at its volume, to 0.003 eV/Å, and found its force constants by perturbation theory, at 500 eV and Γ. They were interpolated to 4×4×4 wavevectors, with the long-ranged forces of the Born charges. A mode's diffusivity sums its couplings to the others by the heat flux, and we gave that sum's delta function a Gaussian's standard deviation of 1.1 meV, which is four spacings of the lower half of the modes. The modes have Bose–Einstein statistics, and the structure is frozen at every temperature. Anharmonicity, the long free paths of sound waves, any electrons' heat and a film's interfaces are left out.", "known_error": "It usually reads low, and it failed its check on films. For about 55 bulk oxide glasses at room temperature, it gave a median 0.8 of the measured value, and 0.65 to 1.1 for eight in ten. About a quarter of those were measured as diffusivities, which we multiplied by our own heat capacities. For 19 oxide and nitride films the median was 0.8 too, but that range was 0.5 to 1.6, and it predicted the changes between one laboratory's films no better than assuming none. In–Zn and In–Ga–Zn oxides read 0.45 to 0.75, and no oxide of Hf or Zr could be checked. Other temperatures are nearly unchecked, and the cold values can be much lower still, as Si₃N₄'s was at 100 K.", "at_300_k_w_per_m_k": 0.692, "along_x_y_and_z_at_300_k_w_per_m_k": [0.656, 0.738, 0.68], "by_temperature_w_per_m_k": {"100 K": 0.344, "150 K": 0.469, "200 K": 0.565, "250 K": 0.638, "300 K": 0.692, "400 K": 0.763, "500 K": 0.804, "600 K": 0.83}}, "dielectric_response": {"method": "Perturbation theory in r²SCAN+rVV10 by our DFT code, on a shifted 2×2×2 mesh, with the ions' part from the harmonic modes at Γ. One soft mode can dominate that part in a cell.", "known_error": "These weren't themselves checked against measurements. In 356 oxide cells both constants were a median 2% above those of a method in VASP, whose static constant erred by about 25% against measured oxides. That one was 1.6 to 1.8 times too high for five of nine films with much La or Zr, and only 0.4 to 0.6 of the four highest measured constants, those of Nb₂O₅, SrTa₂O₆, LaLuO₃ and a bismuth borate.", "electronic_dielectric_constant": 4.13, "static_dielectric_constant": 15.8, "mean_born_charges_e": {"Hf": 5.11, "O": -2.39, "Si": 3.84, "Ta": 5.86}}, "run_times": ["r²SCAN+rVV10 relaxation, perturbation theory with a field and Allen–Feldman sums in our DFT code (104 atoms): 740 s on 16 vCPUs (AMD EPYC)."]}